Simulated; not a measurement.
{"step": "C2H5* → CH3CH* + H*", "face": "γ-TiAl(110)", "about": "Part of a network of reactions for the thermal atomic layer deposition of TiAl on itself. The slab was cut from the crystal at rev-vdW-DF2's lattice (a = 2.808, c = 4.064 Å), and is 8.4 Å thick, with its lowest 57% of atoms held and Al outermost. Its indices are those of the usual four-atom cell, whose a is √2 times that one. In rev-vdW-DF2 it had the lowest surface energy, by only 1 to 3%, of 8 endings of 5 low-index faces that aren't polar, each in its smallest cell, at chemical potentials midway between those of the film's equilibria with its two neighbouring solids. In rev-vdW-DF2's tests of this slab with Cl, CO and an adatom, a finer k-mesh than the energies' moved an energy of adsorption by up to 0.02 eV (1.3%), a wider cell (where the site was the same) by 0.02 eV (1.4%), and more held layers by 0.09 eV (6.0%), where the percentages are of those energies' mean size. The film is taken to be this form of the crystal, though it may grow in another, or be amorphous. The clean slab has no moment in rev-vdW-DF2, but r²SCAN+rVV10 has a magnetic state that is 5 meV an atom lower, which isn't used.", "method": "Plane-wave PAW DFT in our DFT code. rev-vdW-DF2 made the structures and vibrations, from starts that learned potentials proposed, and r²SCAN+rVV10, optB88-vdW and RPBE are single points on those structures. optB88-vdW is close kin to rev-vdW-DF2, so their agreement shows little, and RPBE has no dispersion, so it binds large fragments too weakly. A star marks what is adsorbed. Each fragment is alone in its cell on a clean face, where a film that grows is crowded and rough. Energies are electronic, with no zero-point energy unless they say so. The slab is Al48Ti36, with its lowest 48 atoms held, in a cell of 1.37 nm² by 25 Å, with a dipole correction. Its k-mesh is 2×2 shifted for structures and 3×3 for energies, which are extrapolated from a Gaussian smearing of 0.2 eV. Each energy had a search for lower electronic states. rev-vdW-DF2's also tested for a magnet, and the other methods have spin only where it found one. Wavenumbers are with the slab held still, so by the reduced mass the stretch of a bond to one of its atoms is too low, by up to about half where that atom is much the lighter. Reactants and products are each at their lowest found, and apart, from runs that aren't among those timed here. Atoms count as bonded within 1.22 times the sum of their covalent radii plus 0.1 Å, and hollows of different stacking aren't told apart.", "search": "The learned potential PET-MAD began 18 scans and 40 guesses with the bonds half made, and refined the lowest, which it also tried at 24 other places. Another learned potential climbed from 32 copies of the lowest tops. DFT tried 3 of the lowest paths, and a lower one may exist. Moves between sites and conformers are taken to be faster than the step. One calculator jumped between all these structures, which is the likely cause of any warning on its trajectory's energy.", "known_errors": ["Against 15 barriers of small molecules on Ru, Rh, Ir and NiAl, derived from measurements (three are those of functionals that match molecular beams, one of them RPBE), the mean absolute error was 0.41 eV (46% of the mean size) in rev-vdW-DF2, 0.50 (55%) in r²SCAN+rVV10, 0.35 (39%) in optB88-vdW and 0.16 (18%) in RPBE. On average rev-vdW-DF2 put the 7 from the gas 0.56 eV (77%) too low, the 5 splittings on the surface 0.29 eV (31%) too low and the 3 recombinations 0.28 eV (22%) too high. In rev-vdW-DF2, 29 differences between them of over 0.2 eV (0.87 on average) were 58% off, and 86% had the right sign. So rev-vdW-DF2 missed our pass mark (0.2 eV and 25%, with differences under 50% off and 85% right in sign). RPBE met it. Trends between faces are barely tested. No measured case had a halogen, a precursor or a large ligand, or was on Mo or a silicide.", "A random 162 steps were searched again on PET-MAD alone, about three times as hard and from another seed. In rev-vdW-DF2 its top was over 0.1 eV lower (about 14% of a typical barrier) in 24, and that much higher in 11. Only 10 of the lower ones were converged saddles that lead to the products, and those were at most 0.5 eV lower.", "As a test of the program alone, VASP made r²SCAN+rVV10 single points on the same structures for 1099 steps of smaller fragments without spin. Its barriers differed from our DFT code's by a mean 0.004 eV (0.6% of their mean size), and by at most 0.03."], "outcome": "The top is a saddle that was converged on DFT's forces, with a negative curvature along its mode. DFT relaxations from its two sides gave the structures before and after it. Those could stop at 0.05 eV/Å, so either may be a shelf and no true minimum.", "top_above_the_reactants_eV": {"rev-vdW-DF2": 0.71, "r²SCAN+rVV10": 0.69, "optB88-vdW": 0.87, "RPBE": 1.2, "range": "0.51 eV, 59% of their mean size (0.18 eV without RPBE)"}, "reaction_energy_eV": {"rev-vdW-DF2": -0.56, "r²SCAN+rVV10": -0.65, "optB88-vdW": -0.44, "RPBE": -0.04, "range": "0.61 eV, 144% of their mean size (0.21 eV without RPBE)", "signs": "agree"}, "rates": {"about": "By transition-state theory, at kT/h over the highest in free energy of the top and the two sides, with no tunnelling, diffusion or count of equivalent paths. Where two fragments meet, a constant is per site, and is to be multiplied by both coverages. The adsorbate's atoms vibrate harmonically on a rigid slab, with imaginary modes and those under 50 cm⁻¹ raised to that, which understates the entropy of what is loosely bound.", "°C": [200, 300, 400], "forward": {"rev-vdW-DF2_zero_point_change_to_the_top_eV": -0.21, "rev-vdW-DF2_prefactor_over_the_top_at_300_°C_per_s": "9.1e+11", "log10_rate_constant_per_s": {"rev-vdW-DF2": [6.6, 7.6, 8.3], "r²SCAN+rVV10": [6.7, 7.7, 8.4], "optB88-vdW": [4.9, 6.2, 7.1], "RPBE": [1.4, 3.3, 4.6], "range": [5.3, 4.4, 3.8], "range_without_RPBE": [1.8, 1.5, 1.3]}}, "backward": {"rev-vdW-DF2_zero_point_change_to_the_top_eV": -0.07, "rev-vdW-DF2_prefactor_over_the_top_at_300_°C_per_s": "1.3e+13", "log10_rate_constant_per_s": {"rev-vdW-DF2": [0.3, 2.6, 4.2], "r²SCAN+rVV10": [-0.6, 1.9, 3.6], "optB88-vdW": [-0.2, 2.2, 3.9], "RPBE": [0.6, 2.9, 4.4], "range": [1.2, 1.0, 0.8], "range_without_RPBE": [0.9, 0.7, 0.6]}}}, "in_rev-vdW-DF2": {"apart": {"C2H5*": "C to 1 Al", "CH3CH*": "C to 2 Al and 2 Ti; H to 1 Ti", "H*": "H to 1 Al and 2 Ti"}, "along_the_path": {"before": {"eV_against_the_top_on_the_structures_mesh": -0.37, "parting_C1–H3_Å": 1.13, "bonded": "C to 1 Al and 2 Ti; H to 1 Ti (×2)"}, "top": {"eV_against_the_top_on_the_structures_mesh": 0.0, "parting_C1–H3_Å": 1.5, "bonded": "C to 1 Al and 2 Ti; H to 1 Ti (×2)"}, "after": {"eV_against_the_top_on_the_structures_mesh": -1.28, "parting_C1–H3_Å": 2.85, "bonded": "C to 2 Al and 2 Ti; H to 1 Ti; H to 1 Al and 2 Ti"}}, "at_the_top": {"bonds_to_the_slab_Å": {"C1–Al(s)": [2.12], "C1–Ti(s)": [2.29, 2.3], "H2–Ti(s)": [1.87], "H3–Ti(s)": [1.82]}, "own_bonds_Å": {"C1–H2": 1.18, "C1–C4": 1.55, "C4–H5": 1.1, "C4–H6": 1.11, "C4–H7": 1.1}, "bader_charge_e": -1.5, "bader_charges_e": {"C1": -1.06, "H2": -0.1, "H3": -0.35, "C4": 0.01, "H5": 0.01, "H6": -0.01, "H7": 0.01}, "work_function_eV": {"clean": 4.29, "with_it": 4.02}, "d_band_centre_of_the_bonded_atoms_when_clean_eV": 1.13, "largest_move_of_a_slab_atom_Å": 0.34, "wavenumbers_cm-1": "997i 129 161 166 277 351 373 523 601 946 993 1005 1347 1420 1422 1512 1563 1993 2870 2956 3001", "structure_Å": "C1 0.00 0.00 0.63; H2 -0.42 1.11 0.63; H3 -0.78 -1.27 0.49; C4 0.00 -0.18 2.17; H5 0.59 0.60 2.66; H6 -1.02 -0.12 2.59; H7 0.41 -1.16 2.45; Ti(s) -0.18 1.37 -1.21; Ti(s) -0.17 -1.34 -1.22; Al(s) 2.04 -0.01 0.05"}}, "run_times": ["a search for a fragment's poses with the learned potential PET-MAD (91 atoms): 267 s on 16 vCPUs (Intel Xeon).", "a search for a step's saddles with the learned potential PET-MAD (91 atoms): 1,160 s on 16 vCPUs (Intel Xeon).", "rev-vdW-DF2 search for a saddle and its ends in our DFT code, with the learned potential PET-MAD choosing the steps (91 atoms): 564 s on 16 vCPUs (AMD EPYC).", "rev-vdW-DF2 relaxation of a slab in our DFT code (84 atoms): 24 s on 16 vCPUs (AMD EPYC).", "rev-vdW-DF2 single point on a slab in our DFT code, with a search for lower electronic states, 3 runs (84 to 91 atoms): 22 to 398 s each on 16 vCPUs (AMD EPYC, Intel Xeon).", "r²SCAN+rVV10 single point on a slab in our DFT code, with a search for lower electronic states, 2 runs (84 to 91 atoms): 85 to 158 s each on 16 vCPUs (AMD EPYC).", "optB88-vdW single point on a slab in our DFT code, with a search for lower electronic states, 2 runs (84 to 91 atoms): 35 to 57 s each on 16 vCPUs (AMD EPYC).", "RPBE single point on a slab in our DFT code, with a search for lower electronic states, 2 runs (84 to 91 atoms): 26 to 55 s each on 16 vCPUs (AMD EPYC, Intel Xeon).", "searches for saddles and their ends with a learned potential, and not DFT (91 atoms): 21 s on one shared H100.", "rev-vdW-DF2 force constants of an adsorbate by finite differences in our DFT code, 2 runs (91 atoms): 671 to 986 s each on 16 vCPUs (Intel Xeon)."]}